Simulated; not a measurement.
{"formula": "Hf3Ti3NiSb2", "space_group": "P-62m", "property": "orbital make-up of the electronic states", "method": {"name": "r²SCAN, with Löwdin's projections of the states", "program": "our DFT code", "known_error": "In our tests on 61 crystals, our DFT code and VASP agreed within 0.05 eV on a centre and 1 point on a share nine times in ten, but another choice of orbitals often changes a share by 10 to 60% of itself, and typically moves a centre by 0.1 eV, or by 0.3 for an early metal's d and 0.7 for a metal's p."}, "notes": ["Our DFT code projects the states on free atoms' orbitals, made orthogonal by Löwdin's method, and our own script averages over energy, so counts and shares are approximate.", "A shell's centre is the mean energy of the middle 80% of its filled states, over all its element's atoms, and its marks are the means around their 10% and 90% points. Its count includes its share of the bonds, so a formally empty shell has one too.", "Energies are from the Fermi level, and states are counted down to −12 eV, or −17 for Hf 5d, Ti 3d, Sb 5s and Sb 5p. A shell may have gaps between its marks, so its centre is a mean and needn't be a level. Weight in a distant band can pull a mark far out, and the centre too.", "Densities of states are of both spins, and are converged to about 5%, except beside narrow peaks and in dips. Those at the Fermi level are averaged over about 0.1 eV, so beside a steep edge they take in its tail.", "The rest of the states lies in shells that aren't named, such as most elements' outer s, or in no orbital, as between the atoms. Most metals' empty p shells aren't projected on, so their neighbours' counts and shares take in part of that weight.", "These states are calculated without spin–orbit coupling, which would split Hf 5d and Sb 5p."], "caution": "The crystal's structure or ground state is in some doubt; see the notes after the results.", "structure": {"cell": {"a": 7.348, "c": 3.655}, "sites": [["Hf", "3f", 0.3897, 0, 0], ["Ti", "3g", 0.7688, 0, 0.5], ["Ni", "1a", 0, 0, 0], ["Sb", "2d", "1/3", "2/3", 0.5]], "relaxed_in": "r²SCAN", "starting_structure": "a calculated one from the Open Quantum Materials Database"}, "values": {"filled_shells": {"Hf 5d": {"electrons_per_atom": 3.3, "centre_eV": -2.06, "lower_mark_eV": -5.9, "upper_mark_eV": -0.4}, "Ti 3d": {"electrons_per_atom": 2.9, "centre_eV": -1.43, "lower_mark_eV": -3.7, "upper_mark_eV": -0.3}, "Ni 3d": {"electrons_per_atom": 8.7, "centre_eV": -2.64, "lower_mark_eV": -3.0, "upper_mark_eV": -1.3}, "Sb 5s": {"electrons_per_atom": 1.4, "centre_eV": -10.63, "lower_mark_eV": -11.5, "upper_mark_eV": -7.8}, "Sb 5p": {"electrons_per_atom": 3.7, "centre_eV": -3.97, "lower_mark_eV": -5.8, "upper_mark_eV": -1.8}}, "states_at_the_fermi_level_per_eV_per_atom": 0.67, "mean_states_per_eV_per_atom_in_ranges_from_the_fermi_level": {"−1.5 to 0 eV": 0.96, "−0.3 to 0 eV": 0.72, "0 to 0.3 eV": 0.67, "0 to 1.5 eV": 0.84}, "shares_at_the_fermi_level_percent": {"Ti 3d": 47, "Hf 5d": 36, "Ni 3d": 8, "Sb 5p": 2, "the rest": 7}, "states_at_the_fermi_level_per_eV_per_atom_of_its_element": {"Hf 5d": 0.73, "Ti 3d": 0.93, "Ni 3d": 0.5, "Sb 5s": 0.007, "Sb 5p": 0.05}}, "ground_state": {"method": "r²SCAN", "program": "our DFT code", "energy_above_hull_meV_per_atom": 0, "magnetic_order": "antiferromagnetic", "kind_of_order_is_decided_in_this_method": false}, "notes_on_the_results": {"notes": ["Within 1.5 eV of the Fermi level the density of states, per eV and atom and averaged over about 0.1 eV, is highest (1.40) at −0.55 eV. It stays above half of that from −0.93 to −0.18 eV. Within 1.5 eV of the Fermi level it is lowest (0.57) at +0.50 eV.", "The remaining notes are on the crystal's structure and ground state.", "The magnetic order is undecided, since the lowest states are too close to rank with confidence. Only some starts reach its moments, and DFT often gives such a metal moments that the real one lacks, so this one's may not be real."]}, "run_times": {"this_property": ["Our DFT code, r²SCAN single point with density of states (18 atoms, 6×6×6 k-mesh, 11×11×11 k-mesh for the density of states, spin-polarised): 5.3 min on 16 vCPUs (AMD EPYC)."]}}